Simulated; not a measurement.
{"material": "amorphous Ti₀.₇Al₀.₃O₁.₈₅ on 4H-SiC", "family": "amorphous insulators on GaN and silicon carbide", "design": {"channel": "4H-SiC", "host": "Ti", "guest": "Al", "share": 0.3, "nitrogen": 0}, "what": "one periodic stack of amorphous Ti₀.₇Al₀.₃O₁.₈₅ and 4H-SiC(0001), with two interfaces", "formula": "Al10Ti24C120H24O75Si120", "method": "Quenched from the melt with the learned potential PET-MAD, and partly relaxed in r²SCAN with the channel's inner planes held. The barriers use this stack's line-up, HSE06 edges for the channel, and dielectric-dependent PBE0 edges for the vibrating glass. The channel is two mirrored halves, whose backs are capped with hydrogen and face each other across a gap.", "check_against_measurements": {"summary": "Barriers for holes were compared with 18 photoemission values from three groups, mostly of simple oxides on GaN. A change of insulator within one group's values was 0.63 eV off, against 1.03 eV for predicting no change, but among the metal oxides alone it was hardly better than predicting no change. Barriers for electrons failed the same check (1.6 eV off, no better than no change), and oxynitrides, the interface's own dipole and the other properties are unchecked.", "properties": {"barrier for holes": {"bar": "missed, with an error in a change of 0.63 eV, where 0.5 was allowed and predicting no change gives 1.03", "least_change_taken_as_resolved": "0.65 eV"}}, "failed": {"barrier for electrons": "an error in a change of 1.63 eV, against a bar of 0.50 and 1.60 for predicting no change"}}, "known_limit": "Against 12 measured cases on GaN and SiC, ten of this method's conduction edges were within about 0.8 eV, as often high as low. MgO's was about 3 eV too low, and that of an oxide of Al and Ti 1.5 eV too high. So a change in the barrier for electrons between insulators was no better than predicting none.", "caveats": ["By our own rule, a cell is partly crystallised if its cations' strongest Bragg peak is over half a perfect crystal's. Glassy ones have 0.15 to 0.4 of it, and some lie between.", "The hybrid's gaps of these glasses can miss those of real films by about 2 eV either way. Silica's is 9.9 eV against a measured 8.9 (Afanas'ev and Stesmans, 2000), and MgO's barriers on GaN are 2.3 eV for holes and 0.1 for electrons, against a measured 1.2 and 2.8 (Supardan and colleagues, 2019)."], "why_null": "On GaN, this method put the conduction edge about 3 eV too low for MgO, and 1.5 eV too high for an oxide of Al and Ti, so it gives no barrier for electrons for insulators like those.", "quench_ps": 14.1, "partly_crystallised": false, "strongest_bragg_peak_of_the_cations": 0.207, "barriers_ev": {"electrons": null, "holes": 2.65}, "r2scan_gap_at_one_k_point_ev": 1.429, "largest_force_left_ev_angstrom": 0.157, "structure_from_learned_potential": {"lattice_angstrom": [[9.228, 5.328, 0.0], [-9.228, 5.328, 0.0], [0.0, 0.0, 44.598]], "sites_fractional": [["Si", 0.0004, 0.5018, 0.6146], ["Si", 0.1692, 0.8391, 0.6162], ["Si", 0.9985, 0.9975, 0.6168], ["Si", 0.1645, 0.3351, 0.6146], ["Si", 0.3374, 0.6678, 0.6149], ["Si", 0.3351, 0.1687, 0.6151], ["Si", 0.5026, 0.501, 0.6125], ["Si", 0.6683, 0.8359, 0.6155], ["Si", 0.5032, 0.0065, 0.6146], ["Si", 0.6716, 0.3374, 0.6132], ["Si", 0.8413, 0.6712, 0.6151], ["Si", 0.8327, 0.1695, 0.6131], ["C", 0.1698, 0.6696, 0.6021], ["C", 0.3346, 0.002, 0.6005], ["C", 0.1651, 0.1665, 0.6018], ["C", 0.3337, 0.5002, 0.6], ["C", 0.5023, 0.8361, 0.601], ["C", 0.5021, 0.3345, 0.6001], ["C", 0.6718, 0.6707, 0.6009], ["C", 0.8346, 0.0014, 0.6013], ["C", 0.6686, 0.17, 0.5989], ["C", 0.8368, 0.5049, 0.5998], ["C", 0.003, 0.8369, 0.6004], ["C", 0.9995, 0.3357, 0.5997], ["Si", 0.1673, 0.6674, 0.5589], ["Si", 0.3332, 0.0001, 0.5585], ["Si", 0.1658, 0.166, 0.5589], ["Si", 0.333, 0.4999, 0.558], ["Si", 0.5004, 0.8338, 0.5585], ["Si", 0.5001, 0.333, 0.5579], ["Si", 0.6681, 0.6679, 0.5583], ["Si", 0.8335, 0.9998, 0.5585], ["Si", 0.6668, 0.1671, 0.5575], ["Si", 0.8341, 0.501, 0.5579], ["Si", 0.0006, 0.8342, 0.5584], ["Si", 0.9997, 0.3338, 0.5578], ["C", 0.1667, 0.5, 0.544], ["C", 0.3333, 0.8333, 0.544], ["C", 0.1667, 1.0, 0.544], ["C", 0.3333, 0.3333, 0.544], ["C", 0.5, 0.6667, 0.544], ["C", 0.5, 0.1667, 0.544], ["C", 0.6667, 0.5, 0.544], ["C", 0.8333, 0.8333, 0.544], ["C", 0.6667, 1.0, 0.544], ["C", 0.8333, 0.3333, 0.544], ["C", 0.0, 0.6667, 0.544], ["C", 0.0, 0.1667, 0.544], ["Si", 0.1667, 0.5, 0.5016], ["Si", 0.3333, 0.8333, 0.5016], ["Si", 0.1667, 1.0, 0.5016], ["Si", 0.3333, 0.3333, 0.5016], ["Si", 0.5, 0.6667, 0.5016], ["Si", 0.5, 0.1667, 0.5016], ["Si", 0.6667, 0.5, 0.5016], ["Si", 0.8333, 0.8333, 0.5016], ["Si", 0.6667, 1.0, 0.5016], ["Si", 0.8333, 0.3333, 0.5016], ["Si", 0.0, 0.6667, 0.5016], ["Si", 0.0, 0.1667, 0.5016], ["C", 0.1667, 0.6667, 0.4874], ["C", 0.3333, 0.0, 0.4874], ["C", 0.1667, 0.1667, 0.4874], ["C", 0.3333, 0.5, 0.4874], ["C", 0.5, 0.8333, 0.4874], ["C", 0.5, 0.3333, 0.4874], ["C", 0.6667, 0.6667, 0.4874], ["C", 0.8333, 0.0, 0.4874], ["C", 0.6667, 0.1667, 0.4874], ["C", 0.8333, 0.5, 0.4874], ["C", 0.0, 0.8333, 0.4874], ["C", 0.0, 0.3333, 0.4874], ["Si", 0.1667, 0.6667, 0.4451], ["Si", 0.3333, 0.0, 0.4451], ["Si", 0.1667, 0.1667, 0.4451], ["Si", 0.3333, 0.5, 0.4451], ["Si", 0.5, 0.8333, 0.4451], ["Si", 0.5, 0.3333, 0.4451], ["Si", 0.6667, 0.6667, 0.4451], ["Si", 0.8333, 0.0, 0.4451], ["Si", 0.6667, 0.1667, 0.4451], ["Si", 0.8333, 0.5, 0.4451], ["Si", 0.0, 0.8333, 0.4451], ["Si", 0.0, 0.3333, 0.4451], ["C", 1.0, 0.5, 0.4311], ["C", 0.1667, 0.8333, 0.4311], ["C", 0.0, 0.0, 0.4311], ["C", 0.1667, 0.3333, 0.4311], ["C", 0.3333, 0.6667, 0.4311], ["C", 0.3333, 0.1667, 0.4311], ["C", 0.5, 0.5, 0.4311], ["C", 0.6667, 0.8333, 0.4311], ["C", 0.5, 1.0, 0.4311], ["C", 0.6667, 0.3333, 0.4311], ["C", 0.8333, 0.6667, 0.4311], ["C", 0.8333, 0.1667, 0.4311], ["Si", 1.0, 0.5, 0.3886], ["Si", 0.1667, 0.8333, 0.3886], ["Si", 0.0, 0.0, 0.3886], ["Si", 0.1667, 0.3333, 0.3886], ["Si", 0.3333, 0.6667, 0.3886], ["Si", 0.3333, 0.1667, 0.3886], ["Si", 0.5, 0.5, 0.3886], ["Si", 0.6667, 0.8333, 0.3886], ["Si", 0.5, 1.0, 0.3886], ["Si", 0.6667, 0.3333, 0.3886], ["Si", 0.8333, 0.6667, 0.3886], ["Si", 0.8333, 0.1667, 0.3886], ["C", 0.1667, 0.6667, 0.3745], ["C", 0.3333, 0.0, 0.3745], ["C", 0.1667, 0.1667, 0.3745], ["C", 0.3333, 0.5, 0.3745], ["C", 0.5, 0.8333, 0.3745], ["C", 0.5, 0.3333, 0.3745], ["C", 0.6667, 0.6667, 0.3745], ["C", 0.8333, 0.0, 0.3745], ["C", 0.6667, 0.1667, 0.3745], ["C", 0.8333, 0.5, 0.3745], ["C", 0.0, 0.8333, 0.3745], ["C", 0.0, 0.3333, 0.3745], ["H", 0.1667, 0.6667, 0.3505], ["H", 0.3333, 0.0, 0.3505], ["H", 0.1667, 0.1667, 0.3505], ["H", 0.3333, 0.5, 0.3505], ["H", 0.5, 0.8333, 0.3505], ["H", 0.5, 0.3333, 0.3505], ["H", 0.6667, 0.6667, 0.3505], ["H", 0.8333, 0.0, 0.3505], ["H", 0.6667, 0.1667, 0.3505], ["H", 0.8333, 0.5, 0.3505], ["H", 0.0, 0.8333, 0.3505], ["H", 0.0, 0.3333, 0.3505], ["Si", 0.0029, 0.5082, 0.9988], ["Si", 0.1724, 0.8387, 0.0009], ["Si", 0.9969, 0.0045, 0.999], ["Si", 0.1695, 0.3389, 0.9993], ["Si", 0.3335, 0.6655, 0.9994], ["Si", 0.3276, 0.1644, 0.9993], ["Si", 0.4976, 0.5003, 0.0002], ["Si", 0.6656, 0.8349, 0.0005], ["Si", 0.5009, 0.0048, 0.9989], ["Si", 0.6675, 0.333, 1.0], ["Si", 0.8327, 0.6673, 0.9998], ["Si", 0.8327, 0.1676, 0.0006], ["C", 0.1686, 0.6699, 0.014], ["C", 0.3354, 0.003, 0.0145], ["C", 0.164, 0.1689, 0.0137], ["C", 0.3343, 0.5017, 0.0152], ["C", 0.499, 0.8357, 0.0132], ["C", 0.4992, 0.3326, 0.0128], ["C", 0.6668, 0.6674, 0.0135], ["C", 0.832, 0.0015, 0.0148], ["C", 0.6672, 0.1683, 0.0145], ["C", 0.8331, 0.5014, 0.0137], ["C", 0.0006, 0.836, 0.0129], ["C", 0.0002, 0.3379, 0.0125], ["Si", 0.1671, 0.667, 0.0563], ["Si", 0.3339, 0.0004, 0.0565], ["Si", 0.1661, 0.1671, 0.056], ["Si", 0.3335, 0.5002, 0.0566], ["Si", 0.4996, 0.8339, 0.0559], ["Si", 0.4995, 0.3329, 0.0559], ["Si", 0.6667, 0.6667, 0.0563], ["Si", 0.8333, 0.0004, 0.0567], ["Si", 0.6665, 0.1667, 0.0565], ["Si", 0.8334, 0.5001, 0.0563], ["Si", 0.0, 0.834, 0.056], ["Si", 0.0002, 0.3345, 0.0558], ["C", 0.1667, 0.5, 0.0704], ["C", 0.3333, 0.8333, 0.0704], ["C", 0.1667, 1.0, 0.0704], ["C", 0.3333, 0.3333, 0.0704], ["C", 0.5, 0.6667, 0.0704], ["C", 0.5, 0.1667, 0.0704], ["C", 0.6667, 0.5, 0.0704], ["C", 0.8333, 0.8333, 0.0704], ["C", 0.6667, 1.0, 0.0704], ["C", 0.8333, 0.3333, 0.0704], ["C", 0.0, 0.6667, 0.0704], ["C", 0.0, 0.1667, 0.0704], ["Si", 0.1667, 0.5, 0.1129], ["Si", 0.3333, 0.8333, 0.1129], ["Si", 0.1667, 1.0, 0.1129], ["Si", 0.3333, 0.3333, 0.1129], ["Si", 0.5, 0.6667, 0.1129], ["Si", 0.5, 0.1667, 0.1129], ["Si", 0.6667, 0.5, 0.1129], ["Si", 0.8333, 0.8333, 0.1129], ["Si", 0.6667, 1.0, 0.1129], ["Si", 0.8333, 0.3333, 0.1129], ["Si", 0.0, 0.6667, 0.1129], ["Si", 0.0, 0.1667, 0.1129], ["C", 0.1667, 0.6667, 0.1271], ["C", 0.3333, 0.0, 0.1271], ["C", 0.1667, 0.1667, 0.1271], ["C", 0.3333, 0.5, 0.1271], ["C", 0.5, 0.8333, 0.1271], ["C", 0.5, 0.3333, 0.1271], ["C", 0.6667, 0.6667, 0.1271], ["C", 0.8333, 0.0, 0.1271], ["C", 0.6667, 0.1667, 0.1271], ["C", 0.8333, 0.5, 0.1271], ["C", 0.0, 0.8333, 0.1271], ["C", 0.0, 0.3333, 0.1271], ["Si", 0.1667, 0.6667, 0.1694], ["Si", 0.3333, 0.0, 0.1694], ["Si", 0.1667, 0.1667, 0.1694], ["Si", 0.3333, 0.5, 0.1694], ["Si", 0.5, 0.8333, 0.1694], ["Si", 0.5, 0.3333, 0.1694], ["Si", 0.6667, 0.6667, 0.1694], ["Si", 0.8333, 0.0, 0.1694], ["Si", 0.6667, 0.1667, 0.1694], ["Si", 0.8333, 0.5, 0.1694], ["Si", 0.0, 0.8333, 0.1694], ["Si", 0.0, 0.3333, 0.1694], ["C", 1.0, 0.5, 0.1834], ["C", 0.1667, 0.8333, 0.1834], ["C", 0.0, 0.0, 0.1834], ["C", 0.1667, 0.3333, 0.1834], ["C", 0.3333, 0.6667, 0.1834], ["C", 0.3333, 0.1667, 0.1834], ["C", 0.5, 0.5, 0.1834], ["C", 0.6667, 0.8333, 0.1834], ["C", 0.5, 1.0, 0.1834], ["C", 0.6667, 0.3333, 0.1834], ["C", 0.8333, 0.6667, 0.1834], ["C", 0.8333, 0.1667, 0.1834], ["Si", 1.0, 0.5, 0.2258], ["Si", 0.1667, 0.8333, 0.2258], ["Si", 0.0, 0.0, 0.2258], ["Si", 0.1667, 0.3333, 0.2258], ["Si", 0.3333, 0.6667, 0.2258], ["Si", 0.3333, 0.1667, 0.2258], ["Si", 0.5, 0.5, 0.2258], ["Si", 0.6667, 0.8333, 0.2258], ["Si", 0.5, 1.0, 0.2258], ["Si", 0.6667, 0.3333, 0.2258], ["Si", 0.8333, 0.6667, 0.2258], ["Si", 0.8333, 0.1667, 0.2258], ["C", 0.1667, 0.6667, 0.24], ["C", 0.3333, 0.0, 0.24], ["C", 0.1667, 0.1667, 0.24], ["C", 0.3333, 0.5, 0.24], ["C", 0.5, 0.8333, 0.24], ["C", 0.5, 0.3333, 0.24], ["C", 0.6667, 0.6667, 0.24], ["C", 0.8333, 0.0, 0.24], ["C", 0.6667, 0.1667, 0.24], ["C", 0.8333, 0.5, 0.24], ["C", 0.0, 0.8333, 0.24], ["C", 0.0, 0.3333, 0.24], ["H", 0.1667, 0.6667, 0.264], ["H", 0.3333, 0.0, 0.264], ["H", 0.1667, 0.1667, 0.264], ["H", 0.3333, 0.5, 0.264], ["H", 0.5, 0.8333, 0.264], ["H", 0.5, 0.3333, 0.264], ["H", 0.6667, 0.6667, 0.264], ["H", 0.8333, 0.0, 0.264], ["H", 0.6667, 0.1667, 0.264], ["H", 0.8333, 0.5, 0.264], ["H", 0.0, 0.8333, 0.264], ["H", 0.0, 0.3333, 0.264], ["O", 0.6859, 0.5055, 0.6962], ["Ti", 0.8084, 0.9743, 0.9401], ["O", 0.9746, 0.0056, 0.9626], ["O", 0.678, 0.3232, 0.9626], ["O", 0.3551, 0.1158, 0.908], ["O", 0.6648, 0.8297, 0.6533], ["Ti", 0.3703, 0.4, 0.8248], ["O", 0.1492, 0.4854, 0.7035], ["O", 0.6992, 0.0409, 0.9147], ["O", 0.1873, 0.2694, 0.8236], ["Al", 0.7582, 0.8038, 0.8289], ["O", 0.8674, 0.6754, 0.652], ["O", 0.5082, 0.5131, 0.6491], ["Ti", 0.9383, 0.4484, 0.7989], ["O", 0.0756, 0.4746, 0.7653], ["O", 0.893, 0.195, 0.8634], ["O", 0.4345, 0.0642, 0.8109], ["O", 0.8966, 0.5853, 0.9096], ["O", 0.5209, 0.0316, 0.6501], ["Ti", 0.0243, 0.3586, 0.6786], ["Ti", 0.5492, 0.4043, 0.7222], ["O", 0.5882, 0.5385, 0.7543], ["Ti", 0.3979, 0.2905, 0.8954], ["Ti", 0.3453, 0.9583, 0.7741], ["Al", 0.2854, 0.4964, 0.7266], ["O", 0.6907, 0.3412, 0.6494], ["O", 0.2034, 0.3277, 0.7467], ["Ti", 0.547, 0.2435, 0.8279], ["O", 0.009, 0.5433, 0.9624], ["O", 0.1791, 0.8468, 0.9635], ["O", 0.9979, 0.0872, 0.7544], ["O", 0.722, 0.278, 0.9095], ["O", 0.9828, 0.1813, 0.6972], ["Ti", 0.4925, 0.9238, 0.8356], ["O", 0.9822, 0.6904, 0.7051], ["O", 0.9532, 0.2743, 0.8027], ["O", 0.3549, 0.2653, 0.7129], ["O", 0.877, 0.9826, 0.8166], ["Al", 0.6628, 0.1799, 0.6703], ["O", 0.8351, 0.8873, 0.9087], ["O", 0.2614, 0.0708, 0.7627], ["O", 0.1464, 0.3447, 0.6504], ["O", 0.3057, 0.1428, 0.9637], ["Ti", 0.004, 0.2686, 0.7638], ["Al", 0.3497, 0.1316, 0.6869], ["O", 0.0981, 0.5837, 0.816], ["Ti", 0.0021, 0.692, 0.9414], ["O", 0.8761, 0.5526, 0.7715], ["Ti", 0.3462, 0.503, 0.9416], ["Ti", 0.1851, 0.1379, 0.7363], ["O", 0.5347, 0.1886, 0.6981], ["O", 0.4976, 0.3567, 0.8008], ["O", 0.4477, 0.5515, 0.7059], ["O", 0.6728, 0.8395, 0.9637], ["Ti", 0.2451, 0.6371, 0.7855], ["O", 0.4902, 0.5005, 0.9634], ["Ti", 0.7287, 0.4413, 0.9259], ["Al", 0.6687, 0.1518, 0.943], ["O", 0.1855, 0.3596, 0.9633], ["Ti", 0.8281, 0.0243, 0.6826], ["O", 0.8248, 0.886, 0.7079], ["Al", 0.6825, 0.4824, 0.7842], ["Al", 0.2449, 0.0042, 0.9373], ["O", 0.3724, 0.8042, 0.8621], ["Ti", 0.9916, 0.1435, 0.8383], ["Ti", 0.5357, 0.6556, 0.7749], ["O", 0.9762, 0.9722, 0.6539], ["O", 0.3303, 0.6484, 0.9633], ["O", 0.292, 0.3593, 0.9106], ["O", 0.609, 0.8312, 0.8437], ["O", 0.3391, 0.1761, 0.6508], ["O", 0.0921, 0.8682, 0.9149], ["O", 0.3902, 0.8238, 0.7994], ["O", 0.3604, 0.6642, 0.6517], ["O", 0.1631, 0.8515, 0.6522], ["Ti", 0.5031, 0.6503, 0.6707], ["O", 0.7375, 0.3815, 0.8134], ["O", 0.6732, 0.6493, 0.8043], ["Ti", 0.6547, 0.1758, 0.7319], ["O", 0.3658, 0.6424, 0.7522], ["O", 0.8169, 0.1533, 0.9636], ["O", 0.5098, 0.0264, 0.9624], ["O", 0.8527, 0.7649, 0.8559], ["O", 0.4974, 0.0236, 0.7502], ["Ti", 0.461, 0.6913, 0.8732], ["O", 0.582, 0.4342, 0.9075], ["O", 0.8242, 0.2162, 0.7502], ["O", 0.4467, 0.6576, 0.9111], ["O", 0.8242, 0.1685, 0.6502], ["O", 0.0567, 0.0565, 0.8663], ["O", 0.8375, 0.6584, 0.9621], ["O", 0.1668, 0.0071, 0.7021], ["O", 0.6044, 0.1155, 0.8538], ["O", 0.6615, 0.8402, 0.7657], ["O", 0.9912, 0.4949, 0.6516], ["Al", 0.0333, 0.8536, 0.6768], ["O", 0.8344, 0.351, 0.6956], ["Ti", 0.9687, 0.8843, 0.8845], ["Ti", 0.8519, 0.5217, 0.6804], ["Ti", 0.8422, 0.9015, 0.7488], ["O", 0.6908, 0.065, 0.6993], ["O", 0.9336, 0.8104, 0.7564], ["O", 0.437, 0.2838, 0.8535], ["O", 0.4135, 0.5197, 0.8578], ["Al", 0.0012, 0.6965, 0.7468], ["Al", 0.7378, 0.1567, 0.8829], ["O", 0.6318, 0.3307, 0.7491], ["O", 0.1836, 0.7691, 0.7624], ["O", 0.3694, 0.5552, 0.8018]]}, "structure_after_r2scan": {"lattice_angstrom": [[9.228, 5.328, 0.0], [-9.228, 5.328, 0.0], [0.0, 0.0, 44.598]], "sites_fractional": [["Si", 0.9989, 0.4981, 0.6144], ["Si", 0.1664, 0.8368, 0.6166], ["Si", 0.9974, 0.9962, 0.6151], ["Si", 0.1636, 0.3319, 0.6141], ["Si", 0.336, 0.665, 0.6147], ["Si", 0.3341, 0.1654, 0.615], ["Si", 0.5009, 0.4981, 0.6123], ["Si", 0.6655, 0.8308, 0.6149], ["Si", 0.5017, 0.0009, 0.6137], ["Si", 0.669, 0.3322, 0.6133], ["Si", 0.839, 0.6676, 0.6153], ["Si", 0.8317, 0.1652, 0.6124], ["C", 0.1681, 0.6674, 0.6027], ["C", 0.3331, 0.9987, 0.6007], ["C", 0.1652, 0.1648, 0.6015], ["C", 0.3325, 0.4977, 0.6001], ["C", 0.5003, 0.8317, 0.6006], ["C", 0.5009, 0.3319, 0.6003], ["C", 0.6702, 0.6669, 0.6009], ["C", 0.832, 0.9977, 0.6008], ["C", 0.6675, 0.1664, 0.5987], ["C", 0.8347, 0.5011, 0.6003], ["C", 0.0008, 0.8333, 0.6003], ["C", 0.9986, 0.3327, 0.5997], ["Si", 0.1672, 0.6672, 0.5589], ["Si", 0.3327, 0.9994, 0.5585], ["Si", 0.1661, 0.1659, 0.5586], ["Si", 0.3328, 0.4995, 0.5579], ["Si", 0.5, 0.8329, 0.5582], ["Si", 0.5, 0.3327, 0.558], ["Si", 0.668, 0.6672, 0.5582], ["Si", 0.8327, 0.999, 0.5581], ["Si", 0.6667, 0.1667, 0.5573], ["Si", 0.8337, 0.5005, 0.558], ["Si", 0.0003, 0.8334, 0.5583], ["Si", 0.9995, 0.3333, 0.5577], ["C", 0.1667, 0.5, 0.544], ["C", 0.3333, 0.8333, 0.544], ["C", 0.1667, 1.0, 0.544], ["C", 0.3333, 0.3333, 0.544], ["C", 0.5, 0.6667, 0.544], ["C", 0.5, 0.1667, 0.544], ["C", 0.6667, 0.5, 0.544], ["C", 0.8333, 0.8333, 0.544], ["C", 0.6667, 1.0, 0.544], ["C", 0.8333, 0.3333, 0.544], ["C", 0.0, 0.6667, 0.544], ["C", 0.0, 0.1667, 0.544], ["Si", 0.1667, 0.5, 0.5016], ["Si", 0.3333, 0.8333, 0.5016], ["Si", 0.1667, 1.0, 0.5016], ["Si", 0.3333, 0.3333, 0.5016], ["Si", 0.5, 0.6667, 0.5016], ["Si", 0.5, 0.1667, 0.5016], ["Si", 0.6667, 0.5, 0.5016], ["Si", 0.8333, 0.8333, 0.5016], ["Si", 0.6667, 1.0, 0.5016], ["Si", 0.8333, 0.3333, 0.5016], ["Si", 0.0, 0.6667, 0.5016], ["Si", 0.0, 0.1667, 0.5016], ["C", 0.1667, 0.6667, 0.4874], ["C", 0.3333, 0.0, 0.4874], ["C", 0.1667, 0.1667, 0.4874], ["C", 0.3333, 0.5, 0.4874], ["C", 0.5, 0.8333, 0.4874], ["C", 0.5, 0.3333, 0.4874], ["C", 0.6667, 0.6667, 0.4874], ["C", 0.8333, 0.0, 0.4874], ["C", 0.6667, 0.1667, 0.4874], ["C", 0.8333, 0.5, 0.4874], ["C", 0.0, 0.8333, 0.4874], ["C", 0.0, 0.3333, 0.4874], ["Si", 0.1667, 0.6667, 0.4451], ["Si", 0.3333, 0.0, 0.4451], ["Si", 0.1667, 0.1667, 0.4451], ["Si", 0.3333, 0.5, 0.4451], ["Si", 0.5, 0.8333, 0.4451], ["Si", 0.5, 0.3333, 0.4451], ["Si", 0.6667, 0.6667, 0.4451], ["Si", 0.8333, 0.0, 0.4451], ["Si", 0.6667, 0.1667, 0.4451], ["Si", 0.8333, 0.5, 0.4451], ["Si", 0.0, 0.8333, 0.4451], ["Si", 0.0, 0.3333, 0.4451], ["C", 1.0, 0.5, 0.4311], ["C", 0.1667, 0.8333, 0.4311], ["C", 0.0, 0.0, 0.4311], ["C", 0.1667, 0.3333, 0.4311], ["C", 0.3333, 0.6667, 0.4311], ["C", 0.3333, 0.1667, 0.4311], ["C", 0.5, 0.5, 0.4311], ["C", 0.6667, 0.8333, 0.4311], ["C", 0.5, 1.0, 0.4311], ["C", 0.6667, 0.3333, 0.4311], ["C", 0.8333, 0.6667, 0.4311], ["C", 0.8333, 0.1667, 0.4311], ["Si", 1.0, 0.5, 0.3886], ["Si", 0.1667, 0.8333, 0.3886], ["Si", 0.0, 0.0, 0.3886], ["Si", 0.1667, 0.3333, 0.3886], ["Si", 0.3333, 0.6667, 0.3886], ["Si", 0.3333, 0.1667, 0.3886], ["Si", 0.5, 0.5, 0.3886], ["Si", 0.6667, 0.8333, 0.3886], ["Si", 0.5, 1.0, 0.3886], ["Si", 0.6667, 0.3333, 0.3886], ["Si", 0.8333, 0.6667, 0.3886], ["Si", 0.8333, 0.1667, 0.3886], ["C", 0.1667, 0.6667, 0.3745], ["C", 0.3333, 0.0, 0.3745], ["C", 0.1667, 0.1667, 0.3745], ["C", 0.3333, 0.5, 0.3745], ["C", 0.5, 0.8333, 0.3745], ["C", 0.5, 0.3333, 0.3745], ["C", 0.6667, 0.6667, 0.3745], ["C", 0.8333, 0.0, 0.3745], ["C", 0.6667, 0.1667, 0.3745], ["C", 0.8333, 0.5, 0.3745], ["C", 0.0, 0.8333, 0.3745], ["C", 0.0, 0.3333, 0.3745], ["H", 0.1667, 0.6667, 0.3505], ["H", 0.3333, 0.0, 0.3505], ["H", 0.1667, 0.1667, 0.3505], ["H", 0.3333, 0.5, 0.3505], ["H", 0.5, 0.8333, 0.3505], ["H", 0.5, 0.3333, 0.3505], ["H", 0.6667, 0.6667, 0.3505], ["H", 0.8333, 0.0, 0.3505], ["H", 0.6667, 0.1667, 0.3505], ["H", 0.8333, 0.5, 0.3505], ["H", 0.0, 0.8333, 0.3505], ["H", 0.0, 0.3333, 0.3505], ["Si", 0.0013, 0.5056, 0.9992], ["Si", 0.1704, 0.8362, 0.0012], ["Si", 0.996, 0.0027, 0.9996], ["Si", 0.1674, 0.336, 1.0], ["Si", 0.332, 0.6634, 0.9998], ["Si", 0.3257, 0.1619, 0.9994], ["Si", 0.4966, 0.4983, 0.0005], ["Si", 0.6643, 0.833, 0.0009], ["Si", 0.4993, 0.0025, 0.9991], ["Si", 0.6663, 0.3312, 1.0], ["Si", 0.8327, 0.6665, 0.0003], ["Si", 0.8313, 0.1658, 0.0008], ["C", 0.1674, 0.668, 0.0141], ["C", 0.334, 0.001, 0.0146], ["C", 0.1631, 0.1672, 0.014], ["C", 0.3332, 0.4997, 0.0154], ["C", 0.4977, 0.8338, 0.0133], ["C", 0.4979, 0.3306, 0.0127], ["C", 0.6659, 0.6659, 0.0136], ["C", 0.8309, 0.9999, 0.015], ["C", 0.6661, 0.1669, 0.0145], ["C", 0.8318, 0.4997, 0.0137], ["C", 1.0, 0.8351, 0.0133], ["C", 0.9987, 0.3358, 0.0127], ["Si", 0.167, 0.6667, 0.0564], ["Si", 0.3337, 0.0001, 0.0565], ["Si", 0.1659, 0.1667, 0.0562], ["Si", 0.3333, 0.4998, 0.0568], ["Si", 0.4993, 0.8335, 0.056], ["Si", 0.4993, 0.3324, 0.0559], ["Si", 0.6665, 0.6663, 0.0564], ["Si", 0.833, 0.0001, 0.0567], ["Si", 0.6663, 0.1665, 0.0565], ["Si", 0.8331, 0.4997, 0.0563], ["Si", 1.0, 0.8339, 0.0562], ["Si", 0.9998, 0.334, 0.0559], ["C", 0.1667, 0.5, 0.0704], ["C", 0.3333, 0.8333, 0.0704], ["C", 0.1667, 1.0, 0.0704], ["C", 0.3333, 0.3333, 0.0704], ["C", 0.5, 0.6667, 0.0704], ["C", 0.5, 0.1667, 0.0704], ["C", 0.6667, 0.5, 0.0704], ["C", 0.8333, 0.8333, 0.0704], ["C", 0.6667, 1.0, 0.0704], ["C", 0.8333, 0.3333, 0.0704], ["C", 0.0, 0.6667, 0.0704], ["C", 0.0, 0.1667, 0.0704], ["Si", 0.1667, 0.5, 0.1129], ["Si", 0.3333, 0.8333, 0.1129], ["Si", 0.1667, 1.0, 0.1129], ["Si", 0.3333, 0.3333, 0.1129], ["Si", 0.5, 0.6667, 0.1129], ["Si", 0.5, 0.1667, 0.1129], ["Si", 0.6667, 0.5, 0.1129], ["Si", 0.8333, 0.8333, 0.1129], ["Si", 0.6667, 1.0, 0.1129], ["Si", 0.8333, 0.3333, 0.1129], ["Si", 0.0, 0.6667, 0.1129], ["Si", 0.0, 0.1667, 0.1129], ["C", 0.1667, 0.6667, 0.1271], ["C", 0.3333, 0.0, 0.1271], ["C", 0.1667, 0.1667, 0.1271], ["C", 0.3333, 0.5, 0.1271], ["C", 0.5, 0.8333, 0.1271], ["C", 0.5, 0.3333, 0.1271], ["C", 0.6667, 0.6667, 0.1271], ["C", 0.8333, 0.0, 0.1271], ["C", 0.6667, 0.1667, 0.1271], ["C", 0.8333, 0.5, 0.1271], ["C", 0.0, 0.8333, 0.1271], ["C", 0.0, 0.3333, 0.1271], ["Si", 0.1667, 0.6667, 0.1694], ["Si", 0.3333, 0.0, 0.1694], ["Si", 0.1667, 0.1667, 0.1694], ["Si", 0.3333, 0.5, 0.1694], ["Si", 0.5, 0.8333, 0.1694], ["Si", 0.5, 0.3333, 0.1694], ["Si", 0.6667, 0.6667, 0.1694], ["Si", 0.8333, 0.0, 0.1694], ["Si", 0.6667, 0.1667, 0.1694], ["Si", 0.8333, 0.5, 0.1694], ["Si", 0.0, 0.8333, 0.1694], ["Si", 0.0, 0.3333, 0.1694], ["C", 1.0, 0.5, 0.1834], ["C", 0.1667, 0.8333, 0.1834], ["C", 0.0, 0.0, 0.1834], ["C", 0.1667, 0.3333, 0.1834], ["C", 0.3333, 0.6667, 0.1834], ["C", 0.3333, 0.1667, 0.1834], ["C", 0.5, 0.5, 0.1834], ["C", 0.6667, 0.8333, 0.1834], ["C", 0.5, 1.0, 0.1834], ["C", 0.6667, 0.3333, 0.1834], ["C", 0.8333, 0.6667, 0.1834], ["C", 0.8333, 0.1667, 0.1834], ["Si", 1.0, 0.5, 0.2258], ["Si", 0.1667, 0.8333, 0.2258], ["Si", 0.0, 0.0, 0.2258], ["Si", 0.1667, 0.3333, 0.2258], ["Si", 0.3333, 0.6667, 0.2258], ["Si", 0.3333, 0.1667, 0.2258], ["Si", 0.5, 0.5, 0.2258], ["Si", 0.6667, 0.8333, 0.2258], ["Si", 0.5, 1.0, 0.2258], ["Si", 0.6667, 0.3333, 0.2258], ["Si", 0.8333, 0.6667, 0.2258], ["Si", 0.8333, 0.1667, 0.2258], ["C", 0.1667, 0.6667, 0.24], ["C", 0.3333, 0.0, 0.24], ["C", 0.1667, 0.1667, 0.24], ["C", 0.3333, 0.5, 0.24], ["C", 0.5, 0.8333, 0.24], ["C", 0.5, 0.3333, 0.24], ["C", 0.6667, 0.6667, 0.24], ["C", 0.8333, 0.0, 0.24], ["C", 0.6667, 0.1667, 0.24], ["C", 0.8333, 0.5, 0.24], ["C", 0.0, 0.8333, 0.24], ["C", 0.0, 0.3333, 0.24], ["H", 0.1667, 0.6667, 0.264], ["H", 0.3333, 0.0, 0.264], ["H", 0.1667, 0.1667, 0.264], ["H", 0.3333, 0.5, 0.264], ["H", 0.5, 0.8333, 0.264], ["H", 0.5, 0.3333, 0.264], ["H", 0.6667, 0.6667, 0.264], ["H", 0.8333, 0.0, 0.264], ["H", 0.6667, 0.1667, 0.264], ["H", 0.8333, 0.5, 0.264], ["H", 0.0, 0.8333, 0.264], ["H", 0.0, 0.3333, 0.264], ["O", 0.6749, 0.485, 0.6958], ["Ti", 0.8081, 0.9711, 0.9411], ["O", 0.9742, 0.0034, 0.963], ["O", 0.6772, 0.3198, 0.9624], ["O", 0.3555, 0.1068, 0.9088], ["O", 0.6593, 0.8191, 0.653], ["Ti", 0.363, 0.3821, 0.8249], ["O", 0.145, 0.4734, 0.7029], ["O", 0.6958, 0.033, 0.9151], ["O", 0.1826, 0.2487, 0.825], ["Al", 0.7354, 0.8019, 0.8336], ["O", 0.8627, 0.6711, 0.6526], ["O", 0.5058, 0.5116, 0.6493], ["Ti", 0.9288, 0.414, 0.7972], ["O", 0.0656, 0.4492, 0.764], ["O", 0.885, 0.1903, 0.863], ["O", 0.4108, 0.0366, 0.8121], ["O", 0.8931, 0.5792, 0.9097], ["O", 0.5215, 0.0163, 0.6492], ["Ti", 0.0208, 0.3476, 0.6776], ["Ti", 0.5344, 0.4036, 0.7209], ["O", 0.5913, 0.5173, 0.7568], ["Ti", 0.3966, 0.2814, 0.8961], ["Ti", 0.328, 0.9288, 0.7743], ["Al", 0.2764, 0.4796, 0.7265], ["O", 0.6846, 0.327, 0.6496], ["O", 0.1953, 0.3062, 0.7448], ["Ti", 0.5323, 0.2168, 0.8283], ["O", 0.0059, 0.5377, 0.9626], ["O", 0.1753, 0.8416, 0.9636], ["O", 0.9895, 0.0603, 0.7525], ["O", 0.7169, 0.2678, 0.909], ["O", 0.9786, 0.1706, 0.6975], ["Ti", 0.4662, 0.9035, 0.837], ["O", 0.9698, 0.6561, 0.7059], ["O", 0.9513, 0.2455, 0.8002], ["O", 0.353, 0.2419, 0.7121], ["O", 0.8556, 0.9725, 0.8192], ["Al", 0.661, 0.1636, 0.6693], ["O", 0.8293, 0.8776, 0.9099], ["O", 0.2527, 0.047, 0.7624], ["O", 0.1451, 0.3375, 0.6503], ["O", 0.2999, 0.1376, 0.9639], ["Ti", 0.9898, 0.2404, 0.7604], ["Al", 0.3415, 0.1064, 0.6855], ["O", 0.0836, 0.548, 0.8158], ["Ti", 0.0007, 0.6861, 0.9417], ["O", 0.8612, 0.5141, 0.7699], ["Ti", 0.3384, 0.4931, 0.9428], ["Ti", 0.1815, 0.1179, 0.7352], ["O", 0.5208, 0.1452, 0.6967], ["O", 0.4965, 0.3397, 0.8014], ["O", 0.4447, 0.5323, 0.7073], ["O", 0.6705, 0.8364, 0.9641], ["Ti", 0.2363, 0.6065, 0.7862], ["O", 0.4867, 0.4966, 0.9636], ["Ti", 0.7268, 0.4319, 0.9253], ["Al", 0.6655, 0.1451, 0.9431], ["O", 0.1798, 0.3522, 0.9637], ["Ti", 0.8327, 0.0144, 0.6803], ["O", 0.8526, 0.8677, 0.7019], ["Al", 0.6643, 0.4128, 0.7782], ["Al", 0.239, 0.9985, 0.9378], ["O", 0.3401, 0.7814, 0.8622], ["Ti", 0.9818, 0.132, 0.8389], ["Ti", 0.5334, 0.6418, 0.7736], ["O", 0.9731, 0.9741, 0.652], ["O", 0.3269, 0.6422, 0.9637], ["O", 0.2902, 0.3477, 0.9115], ["O", 0.5888, 0.8257, 0.8499], ["O", 0.3383, 0.1698, 0.6509], ["O", 0.0873, 0.8629, 0.915], ["O", 0.3783, 0.7973, 0.8006], ["O", 0.3598, 0.6593, 0.6519], ["O", 0.1536, 0.8493, 0.6527], ["Ti", 0.4993, 0.6449, 0.671], ["O", 0.7209, 0.3299, 0.8094], ["O", 0.6314, 0.6683, 0.8073], ["Ti", 0.6313, 0.1395, 0.7305], ["O", 0.3542, 0.6253, 0.7519], ["O", 0.815, 0.1499, 0.9637], ["O", 0.5079, 0.0226, 0.9627], ["O", 0.8315, 0.75, 0.8573], ["O", 0.483, 0.9905, 0.7509], ["Ti", 0.4306, 0.6702, 0.8735], ["O", 0.5799, 0.4282, 0.9074], ["O", 0.8088, 0.1951, 0.7493], ["O", 0.4269, 0.6455, 0.911], ["O", 0.8251, 0.1601, 0.65], ["O", 0.0422, 0.0418, 0.867], ["O", 0.842, 0.6619, 0.9626], ["O", 0.1575, 0.9903, 0.7016], ["O", 0.5883, 0.0978, 0.8548], ["O", 0.6566, 0.8124, 0.7553], ["O", 0.9877, 0.4862, 0.6516], ["Al", 0.011, 0.8449, 0.6754], ["O", 0.8268, 0.3324, 0.6944], ["Ti", 0.9563, 0.8694, 0.8851], ["Ti", 0.8471, 0.5045, 0.6799], ["Ti", 0.8413, 0.8728, 0.7434], ["O", 0.6905, 0.0407, 0.6986], ["O", 0.921, 0.7777, 0.7566], ["O", 0.4316, 0.2689, 0.8539], ["O", 0.3972, 0.5024, 0.8575], ["Al", 0.9892, 0.664, 0.7468], ["Al", 0.7277, 0.1421, 0.8829], ["O", 0.6058, 0.2958, 0.7458], ["O", 0.1699, 0.7447, 0.7633], ["O", 0.3454, 0.5196, 0.7996]]}, "definitions": "The barrier for holes is the channel's valence edge less the insulator's, and that for electrons is the insulator's conduction edge less the channel's. By our own rule, the glass's valence edge passes over one filled level for every 20 anions, which in oxides usually puts it 0.2 to 0.7 eV under the highest, and with nitrogen can put it further. Its conduction edge passes over up to as many empty levels that are spread over fewer than ten atoms.", "run_times": ["r²SCAN and HSE06 on the channel's crystal (8 atoms): 8 s on 16 vCPUs (Intel Xeon).", "melt, quench and vibrations of the glass with PET-MAD, 6 runs (114 atoms): 1,011 to 3,259 s each on 4 vCPUs (AMD EPYC, Intel Xeon).", "r²SCAN relaxation of the glass in the DFT code, 6 runs (114 atoms): 155 to 1,145 s each on 16 vCPUs (AMD EPYC, Intel Xeon).", "levels of the glass in the DFT code, once with HSE06 and twice with dielectric-dependent PBE0, 6 runs (114 atoms): 428 to 789 s each on 16 vCPUs (AMD EPYC, Intel Xeon).", "melt and quench of the insulator on the channel with PET-MAD, 10 runs (277 atoms): 610 to 2,053 s each on 16 vCPUs (AMD EPYC, Intel Xeon).", "r²SCAN relaxation of the stack in the DFT code, 10 runs (373 atoms): 211 to 459 s each on 16 vCPUs (AMD EPYC, Intel Xeon)."]}